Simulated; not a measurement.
{"formula": "Hf3Mo2Pt", "space_group": "P-3m1", "property": "relaxed structure and formation energy", "method": {"name": "r²SCAN", "program": "dft", "known_error": "On alloys and other crystals with few anions or none in our tests, it missed measured formation enthalpies by 0.05 eV per atom and volumes by 1.5% on average. Its competing phases and elements may have used any of our builds. Put on one zero, their energies agreed within 0.13 meV per atom in nine of ten, but about one magnetic run in fifty ended in another state."}, "notes": ["A learned potential took the relaxation's first steps, and DFT finished it. No distortion of lower symmetry was looked for, except any that an order of spins or orbitals brings, so the crystal may be unstable against one.", "The values with spin–orbit coupling rest on a further run, with no atom moved. All the others leave it out.", "The hull is built from a list of measured and predicted phases of these elements, in the same method. Most of those were relaxed by a learned potential and then loosely by DFT, which in a few left the potential's cell as it was.", "In our tests the cohesive energies of 22 transition metals missed by 0.4 eV per atom on average, and a compound carries its elements' errors in proportion.", "The states at the Fermi level are averaged over about 0.1 eV.", "A label such as Hf1 counts that element's sites, in the structure's order.", "The formation energy is relative to hcp Hf, bcc Mo and fcc Pt.", "Our list of phases has no other structure of this formula, so none was compared."], "values": {"formation_energy_eV_per_atom": -0.442, "energy_above_hull_meV_per_atom": 64, "cohesive_energy_eV_per_atom": 6.45, "band_gap_eV": 0.0, "states_at_fermi_level_per_eV_per_atom": 0.72, "unenhanced_sommerfeld_coefficient_mJ_per_K2_per_mol_of_atoms": 1.69, "density_g_per_cm3": 14.26, "volume_Å3_per_atom": 17.9, "magnetic_order": "none", "formation_energy_with_spin_orbit_eV_per_atom": -0.449, "band_gap_with_spin_orbit_eV": 0.0, "states_at_fermi_level_with_spin_orbit_per_eV_per_atom": 0.72, "dimensions_of_bonding": 3, "is_polar": false, "nearest_neighbours_Å": {"Hf–Mo": 2.8, "Hf–Pt": 2.84}, "neighbours": {"Hf1": "2 Pt at 2.84 Å, 6 Mo at 2.85 Å and 6 Hf at 3.28 Å", "Hf2": "5 Mo (1 at 2.80, 3 at 2.86 and 1 at 2.88 Å), 3 Pt at 2.87 Å and 6 Hf (3 at 3.28 and 3 at 3.32 Å)", "Mo": "8 Hf at 2.80 to 2.88 Å, 3 Mo at 3.28 Å and 3 Pt at 3.31 Å", "Pt": "8 Hf (2 at 2.84 and 6 at 2.87 Å) and 6 Mo at 3.31 Å"}, "lowest_mixture_of_other_formulas": [{"formula": "HfMo2", "space_group": "Fd-3m", "share_of_atoms": 0.5, "formation_energy_eV_per_atom": -0.166, "structure_is_from": "the Materials Project"}, {"formula": "Hf2Pt", "space_group": "Fd-3m", "share_of_atoms": 0.5, "formation_energy_eV_per_atom": -0.846, "structure_is_by_analogy": true}], "energy_above_that_mixture_meV_per_atom": 64}, "structure": {"cell": {"a": 4.672, "c": 5.68}, "sites": [["Hf", "1a", 0, 0, 0], ["Hf", "2d", "1/3", "2/3", 0.3293], ["Mo", "2d", "1/3", "2/3", 0.8363], ["Pt", "1b", 0, 0, 0.5]], "relaxed_in": "r²SCAN", "before_relaxation": {"source": "a calculated one from the Alexandria database", "space_group": "P-3m1", "cell": {"a": 4.685, "c": 5.697}, "sites": [["Hf", "1a", 0, 0, 0], ["Hf", "2d", "1/3", "2/3", 0.3289], ["Mo", "2d", "1/3", "2/3", 0.8355], ["Pt", "1b", 0, 0, 0.5]]}}, "notes_on_the_results": {"notes": ["No lower state came from starting with parallel or opposed spins."]}, "run_times": {"relaxation_and_ground_state": ["The learned potential PET-MAD, first guess at the structure, which DFT may not use (6 atoms): 8 s on 4 vCPUs (AMD EPYC).", "r²SCAN single point, 9 runs: from 6 s (6 atoms, 288 k-points, light settings) to 17 s (12 atoms, 144 k-points, spin-polarised, light settings) on 4 vCPUs (AMD EPYC), summing to 96 s.", "r²SCAN single point, 2 runs (12 atoms, 144 k-points, spin-polarised, light settings): 12 to 13 s each on 16 vCPUs (AMD EPYC).", "r²SCAN relaxation (6 atoms, 448 k-points, 6 steps): 15 s on 4 vCPUs (AMD EPYC).", "r²SCAN single point with band energies (6 atoms, 525 k-points, bands at 231 k-points): 22 s on 4 vCPUs (AMD EPYC).", "r²SCAN single point with density of states (6 atoms, 180 k-points, 1,440-point k-mesh for the density of states): 16 s on 4 vCPUs (AMD EPYC).", "r²SCAN+SOC single point with density of states (6 atoms, 180 k-points, 1,440-point k-mesh for the density of states): 16 s on 16 vCPUs (AMD EPYC).", "Together these used 21 vCPU-minutes."]}}